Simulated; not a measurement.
{"material": "amorphous SiO₂/largely crystalline HfO₂ with an oxide layer of Tm", "family": "dipole layers between amorphous silica and largely crystalline hafnia", "design": {"dopant": "Tm", "codopant": null, "share": 50}, "added_cations_1e14_per_cm2": {"Tm": 7.26}, "method": "Learned potentials made this structure. NEP89 quenched the two films, and PET-MAD relaxed them, and then, with every mass set to 25 u, melted the middle of the stack at 5000 K, held it at 3200 K for 4.5 ps, cooled it to 1400 K in 9 ps and then to 100 K, and relaxed it. r²SCAN in our DFT code at 500 eV (PAW, Γ point, dipole correction) then relaxed it for up to 12 steps, towards 0.12 eV/Å. Atoms tagged 0 stayed where the potentials put them, and those tagged 2 moved as one body. The undoped stacks' and crystalline oxides' values were calculated beforehand in our DFT code, with the same PAW files. A threshold shift is the vacuum step of a blank, which is the same stack with a layer of HfO₂, less this stack's. The learned potential is poor for open 4f shells, so it melted Lu in place of Tm, and only the DFT relaxation tells the two apart. There Tm is trivalent, with its 4f electrons held in the core, so their levels are left out of the gap.", "check_against_measurements": "This method missed its check: for six elements, differences between mean shifts were 0.32 V off, where 0.25 was allowed and predicting no change gives 0.44. That supports a large change's direction, and not its size. The other quantities are unchecked. No measured shift was compared for Tm.", "limits": "There is no silicon channel, gate metal or fixed charge, and the layer was put at the interface by hand. The potentials have no explicit long-range electrostatics. PET-MAD's energies favour large dipoles more than r²SCAN's do, so it probably exaggerates differences between layers. The slab's free faces can set its gap. The melt's height is fixed by an assumed volume for each oxide, which the added thickness mostly repeats.", "note": "This is one small glass. Its step scatters from glass to glass by 0.6 to 1.2 V, depending on the layer, so only the mean of many is a prediction. A state's shares are as our DFT code divides it among the atoms, and another division would give other shares.", "caution": "Some of these results are doubtful; see the notes after them.", "zero_of_the_shifts": "The blank only adds HfO₂ to HfO₂, which should shift nothing, yet its vacuum step lies 0.26 ± 0.05 V from that of the stack with no layer, for an unknown cause. So the zero of these shifts is unsure by about that much, and those from the blank were mostly more negative than the measured ones.", "threshold_shift_of_all_cells_V": {"mean": -0.266, "standard_error": 0.083, "cells": 126, "mean_from_the_stack_with_no_layer": -0.01}, "r2SCAN": {"vacuum_step_hafnia_less_silica_eV": -0.58, "slab_gap_eV": 4.284, "highest_filled_state_shares": {"O": 0.93, "Si": 0.01, "Hf": 0.0, "Tm": 0.06}, "lowest_empty_state_shares": {"O": 0.68, "Si": 0.17, "Hf": 0.04, "Tm": 0.11}, "threshold_shift_V": -1.065, "largest_force_left_eV_per_angstrom": 0.095, "dopants": {"Tm": {"effective_coordination_number": 4.68, "oxygen_bond_angstrom": 2.176, "share_of_its_oxygens_on_Si": 0.6, "share_of_its_oxygens_on_Hf": 0.53}}, "Si_O_Si_bridges": 38, "oxygens_on_one_Si": 20, "O_O_bonds": 0}, "structure_from_the_learned_potentials": {"cell_angstrom": [10.5, 10.5, 29.0], "elements": "O O O O O O Si Si Si O O O Si O Si Si Si Si O O O O O Si O O O Si O O Si O O O Si O O O Si O O Si O O O O O Si Si O Si O O O O O Si O O Si O Si O Si Si Si O O Si O O O O Hf Hf O Hf Hf O O Hf O O O Hf O O O O O O O Hf O Hf O O O O O Hf Hf O O O Hf Hf Hf O Hf O Hf O O O Hf O Hf O O O O O Hf O O O O O Hf O O Hf O Hf O O O Hf O O Hf Hf O O Tm O Tm Tm O O Tm O Tm O Tm O Tm Tm O O O O O", "tags": "11001100000011010001100001110101101101101100000100001011100001010101011112222112122221212122212121222122211211112112121221211112221211111111221211111111111111111111", "positions_angstrom": [[10.364, 5.484, 12.532], [2.992, 4.538, 9.912], [2.245, 6.961, 5.887], [9.739, 0.756, 5.101], [0.175, 8.656, 12.096], [7.365, 8.035, 11.592], [4.377, 3.445, 6.669], [8.325, 4.834, 6.449], [2.793, 5.748, 6.816], [3.972, 4.904, 6.036], [1.731, 2.239, 8.739], [9.006, 8.667, 5.428], [7.143, 0.67, 15.716], [1.99, 5.316, 15.377], [6.05, 4.673, 8.677], [7.48, 9.457, 10.813], [5.438, 9.182, 6.505], [8.047, 7.608, 6.226], [8.058, 1.578, 6.872], [2.67, 2.13, 11.092], [3.678, 6.885, 10.93], [2.16, 9.079, 7.638], [0.265, 2.458, 6.677], [9.608, 6.411, 8.46], [4.755, 3.789, 8.229], [6.905, 3.737, 9.69], [8.98, 7.504, 14.636], [10.479, 9.964, 11.235], [3.973, 8.956, 5.83], [6.955, 2.374, 12.251], [6.451, 1.424, 6.749], [0.527, 0.838, 11.908], [5.732, 0.368, 16.402], [10.213, 9.863, 7.308], [10.019, 4.784, 11.114], [0.619, 3.818, 10.494], [1.187, 9.284, 5.23], [5.432, 5.913, 9.474], [1.948, 1.574, 12.455], [9.506, 5.06, 7.562], [9.561, 6.014, 10.062], [8.219, 6.176, 15.296], [5.422, 9.258, 8.148], [1.712, 4.614, 7.287], [3.032, 2.526, 6.555], [6.487, 8.022, 6.099], [5.645, 2.652, 6.037], [3.751, 5.978, 9.627], [9.346, 2.083, 6.011], [3.34, 6.514, 8.128], [2.411, 8.58, 6.102], [6.914, 4.845, 7.296], [8.781, 10.284, 11.468], [8.411, 7.38, 7.834], [0.448, 9.652, 9.719], [8.467, 0.544, 16.756], [2.068, 3.203, 10.059], [0.404, 7.352, 8.231], [8.251, 6.157, 5.512], [1.647, 2.975, 7.31], [6.047, 0.08, 5.946], [2.919, 6.618, 14.893], [5.942, 1.275, 8.282], [7.106, 3.669, 11.29], [10.173, 9.781, 5.687], [6.193, 10.344, 9.046], [8.738, 3.546, 5.528], [7.726, 9.706, 9.202], [0.667, 8.96, 8.252], [2.784, 0.639, 13.428], [1.96, 7.794, 14.36], [1.675, 2.908, 13.327], [0.357, 4.798, 18.188], [2.011, 4.498, 22.367], [9.008, 4.491, 22.373], [0.26, 0.356, 22.075], [0.265, 7.081, 23.468], [5.53, 0.039, 18.372], [5.577, 9.534, 20.205], [7.263, 5.607, 22.088], [7.202, 8.059, 19.794], [7.263, 0.358, 22.082], [5.514, 5.937, 23.899], [0.244, 3.078, 21.884], [3.761, 1.828, 23.468], [1.827, 1.906, 19.704], [2.01, 0.688, 23.885], [7.16, 5.665, 14.235], [5.508, 3.126, 23.853], [3.484, 4.25, 18.035], [2.02, 8.381, 23.831], [3.779, 8.33, 21.88], [0.256, 1.829, 23.467], [2.198, 6.99, 19.056], [3.77, 7.083, 23.468], [0.261, 10.114, 18.403], [9.015, 8.378, 23.845], [7.179, 2.042, 14.893], [2.015, 5.941, 23.891], [2.003, 3.128, 23.834], [5.515, 9.743, 22.364], [2.266, 0.282, 18.687], [9.011, 0.683, 23.893], [3.764, 0.358, 22.073], [5.52, 8.379, 23.843], [7.35, 3.207, 19.758], [8.878, 0.525, 18.901], [5.514, 4.492, 22.376], [3.134, 7.104, 16.501], [3.613, 3.21, 19.714], [5.52, 7.021, 19.563], [2.176, 5.543, 17.54], [5.506, 0.683, 23.891], [2.083, 0.42, 16.612], [9.036, 4.426, 20.183], [7.259, 1.829, 23.475], [1.312, 2.847, 16.034], [9.01, 9.742, 22.366], [2.108, 9.428, 20.221], [9.018, 5.936, 23.897], [3.769, 3.079, 21.887], [4.211, 6.362, 13.967], [3.767, 5.605, 22.083], [8.873, 8.813, 16.303], [4.115, 1.41, 18.799], [5.489, 3.913, 20.22], [3.798, 9.35, 18.23], [9.002, 3.126, 23.851], [7.257, 3.076, 21.89], [2.013, 9.747, 22.36], [9.066, 1.912, 20.264], [0.261, 5.604, 22.082], [3.81, 8.007, 19.759], [9.81, 2.105, 14.552], [0.071, 1.306, 16.252], [8.935, 9.487, 20.26], [6.936, 1.392, 18.94], [10.072, 2.115, 18.033], [0.213, 3.215, 19.717], [7.423, 9.262, 18.131], [0.259, 8.328, 21.882], [7.267, 7.083, 23.475], [8.968, 5.51, 17.965], [7.269, 8.327, 21.885], [7.819, 6.892, 16.716], [8.456, 1.18, 13.289], [7.679, 10.045, 14.645], [1.604, 8.789, 16.114], [0.423, 4.084, 14.536], [10.37, 9.853, 15.463], [8.838, 6.973, 19.368], [3.015, 1.976, 15.088], [6.088, 4.731, 11.991], [9.282, 7.328, 12.577], [8.707, 3.925, 11.467], [0.233, 8.196, 19.567], [9.293, 5.064, 15.8], [6.162, 3.727, 14.056], [5.285, 6.673, 12.236], [10.407, 7.783, 17.208], [6.002, 10.238, 10.696], [4.46, 3.31, 14.892], [1.972, 4.316, 20.298], [7.552, 4.21, 18.062]]}, "structure_after_r2SCAN": {"cell_angstrom": [10.5, 10.5, 29.0], "elements": "O O O O O O Si Si Si O O O Si O Si Si Si Si O O O O O Si O O O Si O O Si O O O Si O O O Si O O Si O O O O O Si Si O Si O O O O O Si O O Si O Si O Si Si Si O O Si O O O O Hf Hf O Hf Hf O O Hf O O O Hf O O O O O O O Hf O Hf O O O O O Hf Hf O O O Hf Hf Hf O Hf O Hf O O O Hf O Hf O O O O O Hf O O O O O Hf O O Hf O Hf O O O Hf O O Hf Hf O O Tm O Tm Tm O O Tm O Tm O Tm O Tm Tm O O O O O", "tags": "11001100000011010001100001110101101101101100000100001011100001010101011112222112122221212122212121222122211211112112121221211112221211111111221211111111111111111111", "positions_angstrom": [[10.339, 5.503, 12.494], [3.021, 4.571, 9.915], [2.245, 6.961, 5.887], [9.739, 0.756, 5.101], [0.134, 8.709, 12.04], [7.403, 8.151, 11.542], [4.377, 3.445, 6.669], [8.325, 4.834, 6.449], [2.793, 5.748, 6.816], [3.972, 4.904, 6.036], [1.731, 2.239, 8.739], [9.006, 8.667, 5.428], [7.1, 0.978, 15.61], [1.959, 5.6, 15.289], [6.05, 4.673, 8.677], [7.531, 9.573, 10.783], [5.438, 9.182, 6.505], [8.047, 7.608, 6.226], [8.058, 1.578, 6.872], [2.716, 2.179, 11.08], [3.729, 6.947, 10.907], [2.16, 9.079, 7.638], [0.265, 2.458, 6.677], [9.608, 6.411, 8.46], [4.755, 3.789, 8.229], [6.924, 3.753, 9.675], [8.981, 7.836, 14.544], [10.507, 10.043, 11.216], [3.973, 8.956, 5.83], [6.819, 2.492, 12.232], [6.451, 1.424, 6.749], [0.586, 0.898, 11.897], [5.664, 0.721, 16.268], [10.213, 9.863, 7.308], [10.016, 4.772, 11.092], [0.641, 3.854, 10.452], [1.187, 9.284, 5.23], [5.451, 5.943, 9.424], [1.988, 1.669, 12.457], [9.506, 5.06, 7.562], [9.519, 6.002, 10.056], [8.187, 6.525, 15.188], [5.422, 9.258, 8.148], [1.712, 4.614, 7.287], [3.032, 2.526, 6.555], [6.487, 8.022, 6.099], [5.645, 2.652, 6.037], [3.78, 6.011, 9.63], [9.346, 2.083, 6.011], [3.34, 6.514, 8.128], [2.411, 8.58, 6.102], [6.914, 4.845, 7.296], [8.811, 10.431, 11.413], [8.411, 7.38, 7.834], [0.462, 9.695, 9.697], [8.423, 0.84, 16.642], [2.097, 3.232, 10.043], [0.404, 7.352, 8.231], [8.251, 6.157, 5.512], [1.647, 2.975, 7.31], [6.047, 0.08, 5.946], [2.93, 6.868, 14.814], [5.942, 1.275, 8.282], [7.104, 3.746, 11.276], [10.173, 9.781, 5.687], [6.193, 10.353, 9.033], [8.738, 3.546, 5.528], [7.743, 9.76, 9.162], [0.667, 8.96, 8.252], [2.839, 0.783, 13.461], [2.013, 8.053, 14.233], [1.685, 3.031, 13.276], [0.286, 5.12, 18.055], [1.929, 4.864, 22.23], [8.926, 4.858, 22.236], [0.177, 0.722, 21.939], [0.183, 7.447, 23.332], [5.458, 0.391, 18.245], [5.491, 9.899, 20.075], [7.18, 5.973, 21.952], [7.12, 8.417, 19.669], [7.18, 0.724, 21.946], [5.432, 6.303, 23.763], [0.162, 3.444, 21.748], [3.679, 2.194, 23.332], [1.751, 2.259, 19.585], [1.927, 1.054, 23.749], [7.169, 6.07, 14.045], [5.426, 3.492, 23.716], [3.438, 4.593, 17.914], [1.938, 8.747, 23.695], [3.696, 8.696, 21.743], [0.174, 2.195, 23.331], [2.13, 7.35, 18.938], [3.687, 7.449, 23.331], [0.179, 10.454, 18.244], [8.933, 8.744, 23.709], [7.201, 2.36, 14.819], [1.933, 6.307, 23.755], [1.921, 3.494, 23.698], [5.433, 10.109, 22.227], [2.199, 0.634, 18.58], [8.929, 1.049, 23.756], [3.682, 0.724, 21.937], [5.437, 8.745, 23.706], [7.259, 3.569, 19.611], [8.792, 0.887, 18.789], [5.432, 4.858, 22.239], [3.128, 7.387, 16.406], [3.538, 3.557, 19.584], [5.44, 7.387, 19.426], [2.114, 5.871, 17.454], [5.424, 1.049, 23.754], [2.04, 0.701, 16.515], [8.956, 4.795, 20.025], [7.176, 2.195, 23.338], [1.319, 3.11, 15.981], [8.928, 10.108, 22.229], [2.026, 9.788, 20.09], [8.936, 6.302, 23.76], [3.687, 3.445, 21.75], [4.253, 6.574, 13.938], [3.684, 5.971, 21.947], [8.849, 9.13, 16.211], [4.031, 1.762, 18.658], [5.41, 4.27, 20.089], [3.723, 9.695, 18.093], [8.92, 3.492, 23.714], [7.175, 3.442, 21.753], [1.931, 10.113, 22.223], [8.973, 2.28, 20.139], [0.179, 5.97, 21.946], [3.738, 8.368, 19.633], [9.8, 2.38, 14.476], [0.051, 1.586, 16.179], [8.859, 9.846, 20.125], [6.854, 1.754, 18.796], [10.002, 2.447, 17.919], [0.138, 3.563, 19.582], [7.314, 9.61, 18.011], [0.177, 8.695, 21.746], [7.185, 7.449, 23.338], [8.904, 5.844, 17.868], [7.186, 8.693, 21.748], [7.748, 7.216, 16.598], [8.466, 1.433, 13.201], [7.619, 10.341, 14.544], [1.606, 9.075, 15.98], [0.424, 4.301, 14.457], [10.345, 10.14, 15.355], [8.75, 7.336, 19.236], [3.054, 2.205, 15.074], [6.221, 4.943, 11.927], [9.244, 7.362, 12.515], [8.742, 3.837, 11.446], [0.156, 8.55, 19.43], [9.232, 5.376, 15.654], [6.161, 4.033, 14.045], [5.371, 6.887, 12.224], [10.37, 8.066, 17.103], [6.03, 10.301, 10.681], [4.451, 3.615, 14.849], [1.897, 4.678, 20.153], [7.478, 4.548, 17.904]]}, "notes_on_the_results": {"known_limit": "Where our DFT code holds a lanthanide's 4f shell in the core, it uses pslibrary's PAW files with an added f projector. That projector was set by agreement with VASP, so a repeat in VASP isn't wholly independent. "}, "run_times": ["melt and quench of 2 cells with the learned potential PET-MAD, 64 runs (164 atoms): 2,026 to 4,630 s each on 4 vCPUs (AMD EPYC, Intel Xeon).", "r²SCAN relaxation in our DFT code, 127 runs (164 atoms): 117 to 1,345 s each on 16 vCPUs (AMD EPYC, Intel Xeon).", "HSE06 single point in our DFT code, 4 runs (164 atoms): 503 to 930 s each on 16 vCPUs (AMD EPYC, Intel Xeon)."]}